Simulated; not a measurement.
{"formula": "PbCrO(BO3)", "space_group": "Pnma", "property": "relaxed structure and formation energy", "method": {"name": "r²SCAN+U (U = 1 eV on Cr)", "program": "dft", "known_error": "On oxides and halides with a U in our tests, it missed measured formation enthalpies by 0.03 eV per atom and volumes by 1% on average. Its competing phases and elements may have used any of our builds. Put on one zero, their energies agreed within 0.13 meV per atom in nine of ten, but about one magnetic run in fifty ended in another state."}, "notes": ["A learned potential took the relaxation's first steps, and DFT finished it. No distortion of lower symmetry was looked for, except any that an order of spins or orbitals brings, so the crystal may be unstable against one.", "The values with spin–orbit coupling rest on a further run, with no atom moved and the spins started along c. All the others leave it out. In our tests on four compounds of Pb, formation energies lay 0.12 eV per atom below measured enthalpies on average without the coupling, and 0.03 below with it.", "The hull is built from a list of measured and predicted phases of these elements, in the same method. Most of those were relaxed by a learned potential and then loosely by DFT, which in a few left the potential's cell as it was.", "The energies of the metals with a U, and of O₂, F₂ and Cl₂, each have a shift that is fitted to measured formation enthalpies.", "A label such as O1 counts that element's sites, in the structure's order.", "The formation energy is relative to fcc Pb, Cr's fitted energy, α-rhombohedral B and O₂'s fitted energy.", "Our list of phases has no other structure of this formula, so none was compared.", "In our tests on oxides, the gap in r²SCAN with a U missed measured ones by 0.5 eV on average, and was about as often too wide as too narrow.", "With spin–orbit coupling a gap in r²SCAN+U is usually too narrow, so it needn't be nearer the real one than the gap without.", "r²SCAN+U can choose the wrong magnetic order, or give one to a crystal that really has none."], "structure": {"cell": {"a": 7.079, "b": 5.974, "c": 8.087}, "sites": [["Pb", "4c", 0.0698, 0.25, 0.3654], ["Cr", "4a", 0, 0, 0], ["B", "4c", 0.276, 0.25, 0.7652], ["O", "4c", 0.1688, 0.25, 0.9084], ["O", "4c", 0.3973, 0.25, 0.3772], ["O", "8d", 0.1695, 0.5501, 0.195]], "relaxed_in": "r²SCAN+U (U = 1 eV on Cr)", "before_relaxation": {"source": "a measured one from the Crystallography Open Database", "space_group": "Pnma", "cell": {"a": 6.95, "b": 5.941, "c": 8.139}, "sites": [["Pb", "4c", 0.0599, 0.25, 0.365], ["Cr", "4a", 0, 0, 0], ["B", "4c", 0.2753, 0.25, 0.7666], ["O", "4c", 0.167, 0.25, 0.907], ["O", "4c", 0.3925, 0.25, 0.3769], ["O", "8d", 0.1725, 0.5477, 0.1919]]}}, "values": {"formation_energy_eV_per_atom": -2.251, "energy_above_hull_meV_per_atom": 0, "band_gap_eV": 2.46, "gap_is_direct": false, "least_direct_gap_eV": 2.64, "density_g_per_cm3": 6.49, "volume_Å3_per_atom": 12.21, "magnetic_order": "antiferromagnetic", "kind_of_order_is_decided_in_this_method": true, "net_moment_μB_per_formula_unit": 0.0, "formation_energy_with_spin_orbit_eV_per_atom": -2.211, "band_gap_with_spin_orbit_eV": 2.27, "dimensions_of_bonding": 3, "is_polar": false, "nearest_neighbours_Å": {"B–O": 1.38, "Cr–O": 1.94, "Pb–O": 2.31}, "neighbours": {"Pb": "4 O (1 at 2.31, 1 at 2.32 and 2 at 2.37 Å) [PbO₄, all to one side, with angles of 70, 74, 98 and 124°]", "Cr": "6 O (2 at 1.94, 2 at 2.00 and 2 at 2.05 Å) [CrO₆ octahedron, angles 81 to 99°]", "B": "3 O at 1.38 Å", "O1": "1 B at 1.38 Å and 2 Cr at 2.05 Å", "O2": "2 Cr at 1.94 Å (101° apart) and 2 Pb at 2.31 and 2.32 Å", "O3": "1 B at 1.38 Å, 1 Cr at 2.00 Å (B–O–Cr 128°) and 1 Pb at 2.37 Å"}, "shortest_distances_of_other_pairs_Å": {"Cr–Cr": 2.99, "Pb–Cr": 3.35, "Pb–Pb": 3.83}, "lowest_mixture_of_other_formulas": [{"formula": "Pb2B2O5", "space_group": "P1", "share_of_atoms": 0.643, "formation_energy_eV_per_atom": -2.138, "structure_is_from": "the Materials Project"}, {"formula": "Cr2O3", "space_group": "R-3c", "share_of_atoms": 0.357, "formation_energy_eV_per_atom": -2.375, "structure_is_from": "the Materials Project"}], "energy_above_that_mixture_meV_per_atom": -28}, "measured": ["Measured at an unlisted temperature: a = 6.950 Å, b = 5.941 Å and c = 8.139 Å (Park et al., Chemistry of Materials 15, 1703, 2003; COD 4001740). The relaxed volume is 1.8% larger. In the measured cell, the relaxed fractional coordinates put every atom within 0.07 Å of its measured place.", "The measured Weiss temperature is −45 K (quoted by Bludov et al., arXiv:2005.13045, 2020).", "Measured: volume 12.00 Å³/atom (diffraction)."], "notes_on_the_results": {"notes": ["Through its 4 O, Pb shares edges with 2 Cr, and corners with 2 Pb (Pb–O–Pb 120°), 2 Cr and 2 B. Through its 6 O, Cr shares edges with 2 Pb and 2 Cr, and corners with 2 Pb and 4 B. Through its 3 O, B shares corners with 2 Pb and 4 Cr.", "The relaxed crystal is itself among the listed phases, one from the Materials Project, and the Materials Project or the COD lists a sample in its space group.", "Occupations of the d shells' natural orbitals, out of 1 for each spin, with U = 1 eV on Cr: Cr, majority 0.98 × 3, 0.33, 0.28 and minority 0.25, 0.21, 0.09, 0.08, 0.07.", "The band gap is indirect, from the zone-boundary point k = (0, 0, 0.5) to a point near k = (0, 0.13, 0). The least direct gap lies at a point near k = (0.04, 0.17, 0.21). Here k is in the reciprocal axes of the conventional cell."]}, "run_times": {"relaxation_and_ground_state": ["The learned potential PET-OMat, first guess at the structure, which DFT may not use (28 atoms): 13 s on 4 vCPUs (AMD EPYC).", "r²SCAN+U single point, 6 runs (28 atoms): from 20 s (36 k-points, light settings) to 33 s (32 k-points, spin-polarised, light settings) on 4 vCPUs (AMD EPYC), summing to 2.6 min.", "r²SCAN+U single point, 18 runs (spin-polarised): from 7 s (28 atoms, 36 k-points, light settings) to 81 s (56 atoms, 64 k-points) on 16 vCPUs (AMD EPYC), summing to 7.0 min.", "r²SCAN+U relaxation, 3 runs (spin-polarised): from 19 s (28 atoms, 36 k-points, 6 steps) to 50 s (28 atoms, 128 k-points, 4 steps) on 16 vCPUs (AMD EPYC), summing to 1.7 min.", "r²SCAN+U single point with band energies, 3 runs (28 atoms, spin-polarised): from 12 s (24 k-points, bands at 15 k-points) to 43 s (128 k-points, bands at 74 k-points) on 16 vCPUs (AMD EPYC), summing to 86 s.", "r²SCAN+U+SOC single point with band energies, 2 runs (28 atoms, 24 k-points): 3.0 min (bands at 15 k-points) and 27 min (with a search for the band edges over many further k-points) on 16 vCPUs (AMD EPYC).", "Together these used 11 vCPU-hours."]}}